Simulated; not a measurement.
{"subject": "A step of wet etching: the Sn–O bond of Sn(OH)₃–OSn(OH)₃, attacked in water by HF₂⁻, with 4 further water molecules", "context": "The cluster is a free molecule that stands for one site of SnO₂, with no lattice to hold it. A metal starts with at most four neighbours here, fewer than it has in many solids, and so may react far more easily than its film. Its levels include its uptake of water, which is taken to be fast, so they aren't like for like with a nonmetal's. It can take up only the case's own few waters, which it shares with any second metal, so it may still have too few. The etchant is met in buffered and dilute HF. Clusters and etchants are crossed systematically, so this needn't be a workable etch, and one step's rate isn't a film's etch rate.", "cluster_smiles": "[OH][Sn]([OH])([OH])[O:2][Sn:1]([OH])([OH])[OH]", "etchant_smiles": "[F-:3].F", "numbered_atoms": "1 is the centre, 2 leaves it, and 3 or an atom like it attacks. Protons on N, O, S and halogens are free to move, so the names are of the starting forms.", "total_charge": -1, "method": {"search": "A learned potential (OrbMol-v2), with a correction for the solvent that we fitted to DFT, searched at random for the complexes, intermediates and saddles, with protons passing directly or by way of the other molecules. It kept only paths on which the named etchant breaks the named bond, though a water may bind the centre too, and which leave the cluster's other bonds whole. So an attack by another of the molecules, on another bond or on a capping group may be faster. It also left out structures with a further bridge to a metal, which can be much lower. Most of that search ran on a quicker network that we taught to copy the potential, which then refined the lowest. A second search tried more of the waters on each metal, and other ways of sharing them and their protons, at the minima and saddles of the likelier paths, and a third did so again at those that then seemed to decide the barrier. DFT converged those that seemed clearly lower, and ωB97M-V chose among them. B3LYP-D4 binds each of a metal's ligands about 10 kJ/mol more weakly than ωB97M-V. That, and its liking for H₃O⁺, were then allowed for in choosing those forms, the paths and the side wells. All structures are closed shells, so no path by way of radicals, or of the solid's own electrons and holes, was searched.", "structures_and_vibrations": "B3LYP-D4 in PySCF, in a C-PCM continuum of water with SMD's radii (but at least 2 Å for metals), then converged the lowest candidates, followed each saddle downhill to both its ends by relaxations in short steps, and gave the vibrations, by differences of its forces. Its basis is def2-SVP on H to F, and def2-TZVP on heavier atoms without the main groups' f functions, with diffuse functions on N, chalcogens and halogens. Every structure, vibration and energy here is from DFT or beyond. ", "energies": "Final energies are single points by PySCF, in the def2-TZVPD basis with density fitting, in SMD's continuum of water at 25 °C, with SMD18's radii for Br and I and at least 2 Å for each metal. Elements past Kr have def2's scalar-relativistic core potentials, and there is no other relativity, no spin–orbit coupling and no counterpoise correction. The second continuum is C-PCM, with 1.2 times the van der Waals radii (1.32 Å for H, and at least 2.4 Å for metals) and no surface tensions. The values in a vacuum are on the same structures. There most ions with two or more negative charges don't bind their last electrons, which only the basis holds in. CCSD(T) is a composite estimate of its basis limit in a vacuum, with ωB97M-V's solvation energy added: Hartree–Fock in quadruple zeta, MP2's correlation extrapolated from triple and quadruple zeta (both by PySCF), and Psi4's DLPNO-CCSD(T) less its local MP2 in triple zeta, with its normal cut-offs, but for a tight one on pairs and looser ones on triples. The bases are jun-cc-pV(n+d)Z for H, B to F and Al to Cl, cc-pwCVnZ for the d block, and aug-cc-pwCVnZ less its highest diffuse shell for the heavier p block, with core potentials from Cu on. The d block's outer cores and the heavier p block's d shells are correlated, and other cores are frozen. On 14 small reactions of ours, the local approximation was 0.014 eV (0.6% of their mean size) from canonical CCSD(T) on average, and at most 0.04 eV (3%), and bound every complex a little too weakly.", "charges_and_bond_orders": "Charges, Wiberg's bond orders (both in intrinsic atomic orbitals) and frontier levels are ωB97M-V's in SMD. Atoms are numbered by their lines in that point's own structure, and angles are in degrees.", "free_energies": "A free energy adds to each method's energy the zero-point and thermal terms of a rigid rotor and harmonic oscillator, with Grimme's free-rotor entropy for soft modes, at 1 mol/L. Each state is the lowest arrangement that was found for it, with no symmetry number or entropy of conformers, so values are for one bond. Changes of conformer and of hydrogen bonds, the moves of protons away from an intermediate's centre or within the reactants' and products' complexes, and a metal's uptake of water are all taken to be fast.", "barriers_and_rates": "The barrier is the largest rise in free energy along the path, from the separate reactants, their complex, or any intermediate that is reached before that rise's top. B3LYP-D4, with estimated thermal terms, judges which minima off the path are so reached. But where such a minimum seemed deep enough to raise the barrier, and its way in lay within about 30 kJ/mol of that top, ωB97M-V at 25 °C settles it for all methods. Every method's barrier is along the path that is lowest by ωB97M-V, which needn't be its own lowest. Rates are Eyring's, with no tunnelling or recrossing. The continuum is that of pure water at 25 °C at every temperature, which is a rough stand-in for a hot or concentrated bath, and its own entropy is counted in the energy. Bringing molecules together costs a gas's entropy here, so a barrier from the separate reactants probably grows too fast with temperature, by roughly 15 kJ/mol in 100 K, and these rates give no reliable activation energy."}, "known_errors": "These calculations missed their check against measurements, in every method. On 31 measured rates of molecules in water, ωB97M-V's barriers are 13 kJ/mol (17%) off on average, which is over a hundredfold in rate. It orders 49 of 53 clearly different pairs of molecules' rates rightly, but its differences are about as far off as the measured ones are large. Against 19 etch rates of Si, Ge and their compounds, each taken as one site's barrier, it's 27 kJ/mol (30%) off, and orders only 16 of 21 clear pairs rightly, so it doesn't predict selectivities. Its 22 activation energies are 30 kJ/mol (51%) too low on average. No molecule tested an oxidation, fluoride's attack on Si, or any bond of Si or Ge but Si–O, and nothing tested HfO₂, ZrO₂, a low-k film or any III–V compound but AlN. For metals, ωB97M-V's barriers are 15 kJ/mol (29%) too low on average for eight exchanges on dissolved Al and Ga. Against nine etch rates of metals' oxides they are 44 (54%) too low, and order only 8 of 14 clear pairs rightly. In our own tests, three new searches in place of the one, with an earlier and less thorough way of following them up, moved 102 barriers by 4 kJ/mol (6%) on average, 13 of them by over 10, and by at most 26. Converging and vibrating the structures again in a triple-zeta basis on every atom moved 21 smaller cases' barriers by 1.2 kJ/mol (1.4%) on average, and by at most 4. The forces leave out the grid's response. Adding it, on a finer grid, moved 34 structures' free energies by 0.3 kJ/mol on average (0.4% of a typical barrier), and by at most 3.", "separate_reactants": {"about": "The zero of every level is the cluster alone at 1 mol/L, and the etchant together with its waters at 1 mol/L, each in the continuum. Its metal has taken up no more water there, so the other levels include any that it then binds. The etchant's waters are arranged as in a further search, for forms with fewer hydrogen bonds, whose softer vibrations lower the free energy. ", "cluster": {"centre": "Sn6", "centre's_charge": 2.04, "centre's_neighbours": [{"atoms": "Sn6–O5", "group": "O(Sn), which leaves", "length_ang": 1.967, "bond_order": 0.71, "charge": -1.03, "hydrogen_bonds_accepted": 0}, {"atoms": "Sn6–O7", "group": "OH", "length_ang": 1.975, "bond_order": 0.72, "charge": -0.91, "hydrogen_bonds_accepted": 0, "angle_from_the_leaving_atom": 105}, {"atoms": "Sn6–O8", "group": "OH", "length_ang": 1.995, "bond_order": 0.66, "charge": -0.9, "hydrogen_bonds_accepted": 1, "angle_from_the_leaving_atom": 103}, {"atoms": "Sn6–O9", "group": "OH", "length_ang": 1.979, "bond_order": 0.71, "charge": -0.91, "hydrogen_bonds_accepted": 0, "angle_from_the_leaving_atom": 114}], "highest_filled_eV": -11.376, "lowest_empty_eV": -0.592}, "etchant_with_its_waters": {"molecules": "HF₂⁻ + 4 H₂O", "highest_filled_eV": -11.241, "imaginary_modes_counted_as_real_per_cm": ["29i", "7i"]}}, "mechanism": "binding first: the metal takes a new group, beside its waters or in place of one, and the bond breaks afterwards", "lowest_path_found": [{"point": "the reactants' complex", "molecules": "Sn₂H₁₅O₁₁⁺ + 2 F⁻", "free_energy_at_25_C_kJ_per_mol": {"ωB97M-V": -87.0, "PBE0-D3(BJ)": -74.6, "r²SCAN-D4": -110.5, "LC-ωPBE-D3(BJ)": -84.5, "ωB97M-V in C-PCM": -110.5}, "energy_without_thermal_terms_by_ωB97M-V_kJ_per_mol": -193.7, "centre": "Sn6", "centre's_charge": 1.96, "centre's_neighbours": [{"atoms": "Sn6–O5", "group": "OH(Sn), which leaves", "length_ang": 2.123, "bond_order": 0.42, "charge": -0.87, "hydrogen_bonds_accepted": 0}, {"atoms": "Sn6–O7", "group": "OH₂", "length_ang": 2.172, "bond_order": 0.38, "charge": -0.77, "hydrogen_bonds_accepted": 0, "angle_from_the_leaving_atom": 90}, {"atoms": "Sn6–O8", "group": "OH", "length_ang": 2.021, "bond_order": 0.61, "charge": -0.96, "hydrogen_bonds_accepted": 0, "angle_from_the_leaving_atom": 90}, {"atoms": "Sn6–O9", "group": "OH", "length_ang": 2.019, "bond_order": 0.62, "charge": -0.96, "hydrogen_bonds_accepted": 0, "angle_from_the_leaving_atom": 174}, {"atoms": "Sn6–O14", "group": "OH", "length_ang": 2.062, "bond_order": 0.51, "charge": -0.88, "hydrogen_bonds_accepted": 1, "angle_from_the_leaving_atom": 86}, {"atoms": "Sn6–O15", "group": "OH₂", "length_ang": 2.215, "bond_order": 0.35, "charge": -0.76, "hydrogen_bonds_accepted": 0, "angle_from_the_leaving_atom": 83}]}, {"point": "saddle 1", "what": "Between the two ends of its descents, Sn6–F11 forms and H23 moves from F11 to O13.", "unstable_mode_per_cm": "44i", "that_mode_mostly_changes": ["Sn6–F11"], "free_energy_at_25_C_kJ_per_mol": {"ωB97M-V": -67.0, "PBE0-D3(BJ)": -53.0, "r²SCAN-D4": -84.2, "LC-ωPBE-D3(BJ)": -61.8, "ωB97M-V in C-PCM": -89.0}, "energy_without_thermal_terms_by_ωB97M-V_kJ_per_mol": -154.5, "centre": "Sn6", "centre's_charge": 1.96, "centre's_neighbours": [{"atoms": "Sn6–O5", "group": "OH(Sn), which leaves", "length_ang": 2.161, "bond_order": 0.39, "charge": -0.85, "hydrogen_bonds_accepted": 0}, {"atoms": "Sn6–O7", "group": "OH", "length_ang": 2.03, "bond_order": 0.61, "charge": -0.97, "hydrogen_bonds_accepted": 0, "angle_from_the_leaving_atom": 171}, {"atoms": "Sn6–O8", "group": "OH", "length_ang": 2.009, "bond_order": 0.63, "charge": -0.95, "hydrogen_bonds_accepted": 0, "angle_from_the_leaving_atom": 91}, {"atoms": "Sn6–O9", "group": "OH", "length_ang": 2.0, "bond_order": 0.66, "charge": -0.95, "hydrogen_bonds_accepted": 0, "angle_from_the_leaving_atom": 90}, {"atoms": "Sn6–F11", "group": "FH", "length_ang": 3.244, "bond_order": 0.04, "charge": -0.6, "hydrogen_bonds_accepted": 0, "angle_from_the_leaving_atom": 91}, {"atoms": "Sn6–O15", "group": "OH", "length_ang": 2.028, "bond_order": 0.57, "charge": -0.88, "hydrogen_bonds_accepted": 1, "angle_from_the_leaving_atom": 82}], "other_changing_bonds": [{"atoms": "F11–H23", "length_ang": 1.033, "bond_order": 0.53}, {"atoms": "O13–H23", "length_ang": 1.361, "bond_order": 0.29}]}, {"point": "intermediate 1", "what": "an intermediate with the bond whole, and a new group other than water on the metal", "molecules": "Sn₂H₁₂O₁₀F⁻ + HF + H₂O", "free_energy_at_25_C_kJ_per_mol": {"ωB97M-V": -126.0, "PBE0-D3(BJ)": -110.1, "r²SCAN-D4": -145.9, "LC-ωPBE-D3(BJ)": -121.1, "ωB97M-V in C-PCM": -152.8}, "energy_without_thermal_terms_by_ωB97M-V_kJ_per_mol": -220.2, "centre": "Sn6", "centre's_charge": 1.98, "centre's_neighbours": [{"atoms": "Sn6–O5", "group": "OH(Sn), which leaves", "length_ang": 2.133, "bond_order": 0.4, "charge": -0.86, "hydrogen_bonds_accepted": 0}, {"atoms": "Sn6–O7", "group": "OH₂", "length_ang": 2.193, "bond_order": 0.35, "charge": -0.76, "hydrogen_bonds_accepted": 0, "angle_from_the_leaving_atom": 85}, {"atoms": "Sn6–O8", "group": "OH", "length_ang": 2.046, "bond_order": 0.56, "charge": -0.92, "hydrogen_bonds_accepted": 1, "angle_from_the_leaving_atom": 85}, {"atoms": "Sn6–O9", "group": "OH", "length_ang": 2.032, "bond_order": 0.6, "charge": -0.97, "hydrogen_bonds_accepted": 0, "angle_from_the_leaving_atom": 175}, {"atoms": "Sn6–F11", "group": "F", "length_ang": 2.026, "bond_order": 0.45, "charge": -0.69, "hydrogen_bonds_accepted": 0, "angle_from_the_leaving_atom": 89}, {"atoms": "Sn6–O15", "group": "OH", "length_ang": 2.062, "bond_order": 0.52, "charge": -0.88, "hydrogen_bonds_accepted": 1, "angle_from_the_leaving_atom": 87}]}, {"point": "saddle 2", "what": "Between the two ends of its descents, Sn6–F11 forms and H23 moves from F11 to O4.", "unstable_mode_per_cm": "100i", "that_mode_mostly_changes": ["Sn6–F11", "O4–H23", "F11–H23"], "free_energy_at_25_C_kJ_per_mol": {"ωB97M-V": -88.2, "PBE0-D3(BJ)": -70.8, "r²SCAN-D4": -105.2, "LC-ωPBE-D3(BJ)": -79.8, "ωB97M-V in C-PCM": -117.6}, "energy_without_thermal_terms_by_ωB97M-V_kJ_per_mol": -186.9, "centre": "Sn6", "centre's_charge": 2.0, "centre's_neighbours": [{"atoms": "Sn6–O5", "group": "OH(Sn), which leaves", "length_ang": 2.097, "bond_order": 0.44, "charge": -0.87, "hydrogen_bonds_accepted": 0}, {"atoms": "Sn6–O7", "group": "OH", "length_ang": 2.013, "bond_order": 0.61, "charge": -0.91, "hydrogen_bonds_accepted": 1, "angle_from_the_leaving_atom": 87}, {"atoms": "Sn6–O9", "group": "OH", "length_ang": 2.016, "bond_order": 0.59, "charge": -0.88, "hydrogen_bonds_accepted": 1, "angle_from_the_leaving_atom": 91}, {"atoms": "Sn6–F10", "group": "F", "length_ang": 2.033, "bond_order": 0.45, "charge": -0.69, "hydrogen_bonds_accepted": 0, "angle_from_the_leaving_atom": 178}, {"atoms": "Sn6–F11", "group": "FH", "length_ang": 2.895, "bond_order": 0.07, "charge": -0.63, "hydrogen_bonds_accepted": 0, "angle_from_the_leaving_atom": 71}, {"atoms": "Sn6–O15", "group": "OH", "length_ang": 1.994, "bond_order": 0.67, "charge": -0.93, "hydrogen_bonds_accepted": 0, "angle_from_the_leaving_atom": 92}], "other_changing_bonds": [{"atoms": "O4–H23", "length_ang": 1.229, "bond_order": 0.41}, {"atoms": "F11–H23", "length_ang": 1.125, "bond_order": 0.42}]}, {"point": "intermediate 2", "what": "an intermediate with the bond whole, and a new group other than water on the metal", "molecules": "Sn₂H₁₁O₉F₂⁻ + 2 H₂O", "free_energy_at_25_C_kJ_per_mol": {"ωB97M-V": -146.8, "PBE0-D3(BJ)": -126.1, "r²SCAN-D4": -163.8, "LC-ωPBE-D3(BJ)": -139.5, "ωB97M-V in C-PCM": -172.4}, "energy_without_thermal_terms_by_ωB97M-V_kJ_per_mol": -251.5, "centre": "Sn6", "centre's_charge": 2.01, "centre's_neighbours": [{"atoms": "Sn6–O5", "group": "OH(Sn), which leaves", "length_ang": 2.149, "bond_order": 0.37, "charge": -0.86, "hydrogen_bonds_accepted": 0}, {"atoms": "Sn6–O7", "group": "OH", "length_ang": 2.067, "bond_order": 0.51, "charge": -0.89, "hydrogen_bonds_accepted": 1, "angle_from_the_leaving_atom": 83}, {"atoms": "Sn6–O8", "group": "OH", "length_ang": 2.069, "bond_order": 0.5, "charge": -0.9, "hydrogen_bonds_accepted": 1, "angle_from_the_leaving_atom": 92}, {"atoms": "Sn6–F10", "group": "F", "length_ang": 2.023, "bond_order": 0.46, "charge": -0.69, "hydrogen_bonds_accepted": 0, "angle_from_the_leaving_atom": 174}, {"atoms": "Sn6–F11", "group": "F", "length_ang": 2.024, "bond_order": 0.45, "charge": -0.69, "hydrogen_bonds_accepted": 0, "angle_from_the_leaving_atom": 87}, {"atoms": "Sn6–O15", "group": "OH", "length_ang": 2.041, "bond_order": 0.56, "charge": -0.92, "hydrogen_bonds_accepted": 1, "angle_from_the_leaving_atom": 89}]}, {"point": "saddle 3", "what": "Between the two ends of its descents, Sn6–O5 breaks.", "unstable_mode_per_cm": "54i", "that_mode_mostly_changes": ["O5–Sn6"], "free_energy_at_25_C_kJ_per_mol": {"ωB97M-V": -94.7, "PBE0-D3(BJ)": -76.6, "r²SCAN-D4": -108.7, "LC-ωPBE-D3(BJ)": -85.3, "ωB97M-V in C-PCM": -122.7}, "energy_without_thermal_terms_by_ωB97M-V_kJ_per_mol": -197.4, "centre": "Sn6", "centre's_charge": 2.03, "centre's_neighbours": [{"atoms": "Sn6–O5", "group": "OH(Sn), which leaves", "length_ang": 3.142, "bond_order": 0.05, "charge": -0.9, "hydrogen_bonds_accepted": 1}, {"atoms": "Sn6–O7", "group": "OH", "length_ang": 1.988, "bond_order": 0.68, "charge": -0.96, "hydrogen_bonds_accepted": 0, "angle_from_the_leaving_atom": 58}, {"atoms": "Sn6–O8", "group": "OH", "length_ang": 2.014, "bond_order": 0.6, "charge": -0.88, "hydrogen_bonds_accepted": 1, "angle_from_the_leaving_atom": 75}, {"atoms": "Sn6–O9", "group": "OH", "length_ang": 1.994, "bond_order": 0.67, "charge": -0.94, "hydrogen_bonds_accepted": 0, "angle_from_the_leaving_atom": 167}, {"atoms": "Sn6–F10", "group": "F", "length_ang": 2.031, "bond_order": 0.45, "charge": -0.69, "hydrogen_bonds_accepted": 0, "angle_from_the_leaving_atom": 94}, {"atoms": "Sn6–F11", "group": "F", "length_ang": 2.059, "bond_order": 0.39, "charge": -0.65, "hydrogen_bonds_accepted": 1, "angle_from_the_leaving_atom": 85}]}, {"point": "the products' complex", "molecules": "SnH₈O₆ + SnH₅O₄F₂⁻ + H₂O", "free_energy_at_25_C_kJ_per_mol": {"ωB97M-V": -134.0, "PBE0-D3(BJ)": -112.9, "r²SCAN-D4": -150.5, "LC-ωPBE-D3(BJ)": -127.6, "ωB97M-V in C-PCM": -159.6}, "energy_without_thermal_terms_by_ωB97M-V_kJ_per_mol": -227.5, "centre": "Sn6", "centre's_charge": 2.02, "centre's_neighbours": [{"atoms": "Sn6–O5", "group": "OH₂(Sn), which leaves", "length_ang": 3.986, "bond_order": 0, "charge": -0.74, "hydrogen_bonds_accepted": 0}, {"atoms": "Sn6–O7", "group": "OH", "length_ang": 2.055, "bond_order": 0.51, "charge": -0.9, "hydrogen_bonds_accepted": 1}, {"atoms": "Sn6–O8", "group": "OH", "length_ang": 2.028, "bond_order": 0.6, "charge": -0.97, "hydrogen_bonds_accepted": 0}, {"atoms": "Sn6–O9", "group": "OH₂", "length_ang": 2.208, "bond_order": 0.32, "charge": -0.74, "hydrogen_bonds_accepted": 0}, {"atoms": "Sn6–F10", "group": "F", "length_ang": 2.024, "bond_order": 0.45, "charge": -0.69, "hydrogen_bonds_accepted": 0}, {"atoms": "Sn6–F11", "group": "F", "length_ang": 2.027, "bond_order": 0.45, "charge": -0.69, "hydrogen_bonds_accepted": 0}, {"atoms": "Sn6–O15", "group": "OH", "length_ang": 2.049, "bond_order": 0.53, "charge": -0.88, "hydrogen_bonds_accepted": 1}]}], "barrier": {"at_25_C_kJ_per_mol": {"ωB97M-V": 52.1, "PBE0-D3(BJ)": 49.5, "r²SCAN-D4": 55.1, "LC-ωPBE-D3(BJ)": 54.2, "ωB97M-V in C-PCM": 49.7}, "range_over_the_methods_kJ_per_mol": 5.6, "that_range_as_percent_of_ωB97M-V's_barrier": 11, "by_ωB97M-V_it_runs": "from intermediate 2 to saddle 3", "its_parts_by_ωB97M-V_kJ_per_mol": {"energy_in_a_vacuum": 14.0, "the_continuum": 40.2, "zero_point_energy": -0.3, "thermal_enthalpy": -0.1, "minus_T_times_entropy": -1.6}, "the_same_rise_by_the_structures'_B3LYP-D4_kJ_per_mol": 54.3}, "rates": [{"celsius": 25, "barrier_by_ωB97M-V_kJ_per_mol": 52.1, "log10_of_the_rate_per_second_with_1_mol_per_L_of_etchant": {"ωB97M-V": 3.7, "PBE0-D3(BJ)": 4.1, "r²SCAN-D4": 3.1, "LC-ωPBE-D3(BJ)": 3.3, "ωB97M-V in C-PCM": 4.1}}, {"celsius": 80, "barrier_by_ωB97M-V_kJ_per_mol": 52.1, "log10_of_the_rate_per_second_with_1_mol_per_L_of_etchant": {"ωB97M-V": 5.2, "PBE0-D3(BJ)": 5.5, "r²SCAN-D4": 4.7, "LC-ωPBE-D3(BJ)": 4.8, "ωB97M-V in C-PCM": 5.5}}], "another_path": {"mechanism": "binding first: the metal takes a new group, beside its waters or in place of one, and the bond breaks afterwards", "points": ["the reactants' complex", "saddle 1", "intermediate 1", "saddle 2", "intermediate 2", {"point": "saddle 4", "what": "Between the two ends of its descents, H24 moves from O3 to O12 and H25 moves from O12 to O5.", "unstable_mode_per_cm": "421i", "that_mode_mostly_changes": ["O12–H25", "O5–H25"], "free_energy_at_25_C_kJ_per_mol": {"ωB97M-V": -94.0, "PBE0-D3(BJ)": -81.2, "r²SCAN-D4": -120.6, "LC-ωPBE-D3(BJ)": -88.4, "ωB97M-V in C-PCM": -115.2}, "energy_without_thermal_terms_by_ωB97M-V_kJ_per_mol": -189.2, "centre": "Sn6", "centre's_charge": 2.02, "centre's_neighbours": [{"atoms": "Sn6–O5", "group": "OH₂(Sn), which leaves", "length_ang": 2.214, "bond_order": 0.32, "charge": -0.74, "hydrogen_bonds_accepted": 0}, {"atoms": "Sn6–O7", "group": "OH", "length_ang": 2.011, "bond_order": 0.61, "charge": -0.92, "hydrogen_bonds_accepted": 1, "angle_from_the_leaving_atom": 85}, {"atoms": "Sn6–O8", "group": "OH", "length_ang": 2.015, "bond_order": 0.62, "charge": -0.95, "hydrogen_bonds_accepted": 0, "angle_from_the_leaving_atom": 87}, {"atoms": "Sn6–O9", "group": "OH₂", "length_ang": 2.188, "bond_order": 0.35, "charge": -0.75, "hydrogen_bonds_accepted": 0, "angle_from_the_leaving_atom": 89}, {"atoms": "Sn6–F10", "group": "F", "length_ang": 2.01, "bond_order": 0.47, "charge": -0.68, "hydrogen_bonds_accepted": 0, "angle_from_the_leaving_atom": 91}, {"atoms": "Sn6–F11", "group": "F", "length_ang": 2.013, "bond_order": 0.47, "charge": -0.69, "hydrogen_bonds_accepted": 0, "angle_from_the_leaving_atom": 176}], "other_changing_bonds": [{"atoms": "Sn2–O5", "length_ang": 2.525, "bond_order": 0.17}, {"atoms": "O3–H24", "length_ang": 1.652, "bond_order": 0.14}, {"atoms": "O5–H25", "length_ang": 1.158, "bond_order": 0.47}, {"atoms": "O12–H25", "length_ang": 1.274, "bond_order": 0.36}]}, {"point": "intermediate 3", "what": "an intermediate with the bond whole, and a new group other than water on the metal", "molecules": "Sn₂H₁₁O₉F₂⁻ + 2 H₂O", "free_energy_at_25_C_kJ_per_mol": {"ωB97M-V": -96.3, "PBE0-D3(BJ)": -78.1, "r²SCAN-D4": -115.8, "LC-ωPBE-D3(BJ)": -87.8, "ωB97M-V in C-PCM": -115.3}, "energy_without_thermal_terms_by_ωB97M-V_kJ_per_mol": -201.6, "centre": "Sn6", "centre's_charge": 2.01, "centre's_neighbours": [{"atoms": "Sn6–O5", "group": "OH₂(Sn), which leaves", "length_ang": 2.304, "bond_order": 0.26, "charge": -0.7, "hydrogen_bonds_accepted": 0}, {"atoms": "Sn6–O7", "group": "OH", "length_ang": 2.019, "bond_order": 0.61, "charge": -0.96, "hydrogen_bonds_accepted": 0, "angle_from_the_leaving_atom": 87}, {"atoms": "Sn6–O8", "group": "OH", "length_ang": 2.034, "bond_order": 0.57, "charge": -0.92, "hydrogen_bonds_accepted": 1, "angle_from_the_leaving_atom": 84}, {"atoms": "Sn6–O9", "group": "OH", "length_ang": 2.061, "bond_order": 0.51, "charge": -0.89, "hydrogen_bonds_accepted": 1, "angle_from_the_leaving_atom": 90}, {"atoms": "Sn6–F10", "group": "F", "length_ang": 2.028, "bond_order": 0.45, "charge": -0.69, "hydrogen_bonds_accepted": 0, "angle_from_the_leaving_atom": 85}, {"atoms": "Sn6–F11", "group": "F", "length_ang": 2.017, "bond_order": 0.46, "charge": -0.69, "hydrogen_bonds_accepted": 0, "angle_from_the_leaving_atom": 175}]}, {"point": "saddle 5", "what": "Between the two ends of its descents, Sn6–O5 breaks.", "unstable_mode_per_cm": "95i", "that_mode_mostly_changes": ["O5–Sn6"], "free_energy_at_25_C_kJ_per_mol": {"ωB97M-V": -90.4, "PBE0-D3(BJ)": -69.4, "r²SCAN-D4": -103.6, "LC-ωPBE-D3(BJ)": -78.9, "ωB97M-V in C-PCM": -107.0}, "energy_without_thermal_terms_by_ωB97M-V_kJ_per_mol": -187.5, "centre": "Sn6", "centre's_charge": 2.0, "centre's_neighbours": [{"atoms": "Sn6–O5", "group": "OH₂(Sn), which leaves", "length_ang": 2.895, "bond_order": 0.06, "charge": -0.71, "hydrogen_bonds_accepted": 0}, {"atoms": "Sn6–O7", "group": "OH", "length_ang": 2.015, "bond_order": 0.61, "charge": -0.93, "hydrogen_bonds_accepted": 0, "angle_from_the_leaving_atom": 65}, {"atoms": "Sn6–O8", "group": "OH", "length_ang": 1.98, "bond_order": 0.7, "charge": -0.96, "hydrogen_bonds_accepted": 0, "angle_from_the_leaving_atom": 77}, {"atoms": "Sn6–O9", "group": "OH", "length_ang": 1.998, "bond_order": 0.66, "charge": -0.94, "hydrogen_bonds_accepted": 0, "angle_from_the_leaving_atom": 173}, {"atoms": "Sn6–F10", "group": "F", "length_ang": 2.055, "bond_order": 0.41, "charge": -0.67, "hydrogen_bonds_accepted": 1, "angle_from_the_leaving_atom": 88}, {"atoms": "Sn6–F11", "group": "F", "length_ang": 2.058, "bond_order": 0.4, "charge": -0.64, "hydrogen_bonds_accepted": 1, "angle_from_the_leaving_atom": 84}]}, "the products' complex"], "barrier_at_25_C_kJ_per_mol": {"ωB97M-V": 56.5, "PBE0-D3(BJ)": 56.8, "r²SCAN-D4": 60.2, "LC-ωPBE-D3(BJ)": 60.6, "ωB97M-V in C-PCM": 65.4}}, "net_reaction": {"about": "That bond's reaction with the neutral reagent, between separate molecules in the continuum with no explicit water, each at 1 mol/L but for water, which is pure. Against eight measured equilibria, ωB97M-V's net reactions are 28 kJ/mol (109%) too favourable for the four in which HF replaces a borate's OH, and 6 (47%) off on average for the rest. Against the NBS tables (Wagman et al., J. Phys. Chem. Ref. Data 11, Suppl. 2, 1982), ωB97M-V in SMD hydrates a lone HF 14 kJ/mol (43%) too weakly, and a water 4 kJ/mol (16%) too strongly, which by itself makes the side with HF too high.", "smiles": "F + [OH][Sn]([OH])([OH])[O][Sn]([OH])([OH])[OH] >> [OH][Sn]([OH])([OH])[F] + [OH][Sn]([OH])([OH])[OH]", "free_energy_at_25_C_kJ_per_mol": {"ωB97M-V": -36.4, "PBE0-D3(BJ)": -34.4, "r²SCAN-D4": -37.4, "LC-ωPBE-D3(BJ)": -36.9, "CCSD(T)": -28.8, "ωB97M-V in C-PCM": -29.8}, "energy_without_thermal_terms_by_ωB97M-V_kJ_per_mol": -13.9}, "other_saddles_or_held_points": {"about": "These are the structures' own B3LYP-D4 energies, with no thermal terms, above the reactants' complex. None is on the paths above.", "list": [{"between": ["intermediate 2", "an intermediate with the bond whole, and a new group other than water on the metal"], "is_a_saddle": true, "energy_kJ_per_mol": 13.3, "changing_bonds_ang": ["O–H 1.36", "O–H 1.14", "O–H 1.10", "O–H 1.30"]}, {"between": ["the products' complex", "intermediate 1"], "is_a_saddle": true, "energy_kJ_per_mol": 19.8, "changing_bonds_ang": ["O–Sn 3.11"]}, {"between": ["intermediate 1", "an intermediate with the bond whole, and a new group other than water on the metal"], "is_a_saddle": true, "energy_kJ_per_mol": 33.2, "changing_bonds_ang": ["O–H 1.26", "F–H 1.17", "O–H 1.18", "O–H 1.16"]}, {"between": ["an intermediate with the bond whole, and a new group other than water on the metal", "an intermediate with the bond whole, and a new group other than water on the metal"], "is_a_saddle": true, "energy_kJ_per_mol": 48.5, "changing_bonds_ang": ["Sn–F 2.93", "F–H 1.03", "O–H 1.37"]}, {"between": ["intermediate 2", "an intermediate with the bond whole, and a new group other than water on the metal"], "is_a_saddle": true, "energy_kJ_per_mol": 51.2, "changing_bonds_ang": ["Sn–F 3.08", "F–H 1.03", "O–H 1.39"]}]}, "starts_in_the_search": 9397, "series": ["M(OH)₃–OM(OH)₃, in which what changes is the element M", "Sn(OH)₃ bound to a metal through O, in which what changes is the group that leaves", "Sn(OH)₃–OSn(OH)₃ with each etchant"], "structures_ang": {"the separate cluster": ["O -0.421 2.334 -2.634", "Sn 0.180 0.632 -1.827", "O -1.184 -0.805 -1.900", "O 1.748 0.266 -2.974", "O 0.705 0.895 0.064", "Sn 0.072 -0.106 1.635", "O -0.636 1.274 2.857", "O -1.339 -1.302 0.886", "O 1.493 -1.067 2.622", "H -1.204 2.687 -2.177", "H -1.347 -1.128 -0.982", "H 2.152 -0.593 -2.761", "H -0.697 0.946 3.771", "H -1.331 -2.187 1.290", "H 1.810 -1.846 2.132"], "the reactants' complex": ["O -0.084 2.254 -3.243", "Sn -0.353 1.383 -1.440", "O -1.879 2.631 -0.985", "O -1.714 -0.183 -2.132", "O -0.533 0.484 0.470", "Sn -0.409 -1.510 1.188", "O 1.248 -1.877 -0.168", "O -1.789 -1.103 2.607", "O -0.123 -3.345 1.980", "F 3.189 -1.668 1.363", "F 1.070 1.877 1.954", "O 1.125 2.675 -0.406", "O 1.192 0.104 -1.806", "O -1.692 -1.982 -0.354", "O 1.200 -0.679 2.465", "H -0.743 2.951 -3.390", "H -2.244 2.411 -0.114", "H -2.626 0.128 -2.260", "H 2.127 -1.832 0.363", "H -2.141 -0.207 2.490", "H 0.502 -3.861 1.448", "H 2.096 -1.046 2.116", "H 0.909 3.622 -0.456", "H 1.281 -1.141 -0.869", "H -1.527 -2.873 -0.703", "H 1.191 2.437 0.592", "H -1.752 -0.968 -1.447", "H 1.297 -0.073 -2.754", "H -0.069 1.075 1.125", "H 1.251 0.316 2.369"], "saddle 1": ["O 1.794 0.595 0.793", "Sn -0.272 0.363 1.437", "O -0.364 2.258 2.154", "O 2.871 -1.205 2.477", "O -0.665 1.093 -0.537", "Sn -0.142 0.334 -2.491", "O 0.606 -0.503 -4.183", "O -0.721 2.058 -3.345", "O -1.624 -1.003 -2.374", "F -3.434 -0.757 -0.256", "F 1.086 -2.372 -1.192", "O -2.314 -0.017 1.698", "O -0.127 -1.571 0.709", "O 0.398 -0.344 3.236", "O 1.741 0.568 -1.774", "H 1.894 0.525 -0.217", "H 3.586 -0.876 3.043", "H 2.030 -0.974 2.951", "H -0.545 2.888 1.439", "H -1.029 2.695 -2.681", "H -2.201 -0.860 -1.594", "H 2.382 -0.067 1.246", "H 0.574 -2.005 -0.373", "H -2.948 -0.409 0.628", "H 0.452 0.373 3.887", "H -2.776 0.743 2.088", "H -0.076 -1.016 -4.643", "H -0.993 -2.005 0.682", "H -1.549 1.496 -0.561", "H 2.366 -0.005 -2.248"], "intermediate 1": ["O 2.785 -0.338 0.021", "Sn 1.294 0.201 1.563", "O 0.883 1.830 0.395", "O -0.337 0.722 2.781", "O -0.061 -0.903 0.311", "Sn -0.526 -0.953 -1.769", "O -0.636 1.229 -1.587", "O -2.465 -1.112 -1.137", "O -1.091 -0.886 -3.721", "F -2.282 1.796 2.017", "F -0.230 -2.958 -1.751", "O -3.085 1.466 -0.531", "O 1.690 -1.508 2.585", "O 2.694 1.246 2.597", "O 1.475 -0.607 -2.127", "H 3.264 -1.157 0.233", "H -0.004 1.533 -0.843", "H -0.588 0.011 3.391", "H 1.686 2.332 0.187", "H -3.020 -1.494 -1.835", "H -0.323 -0.716 -4.289", "H 2.319 -0.490 -0.893", "H -2.834 1.585 0.414", "H -3.057 0.488 -0.678", "H 3.124 0.681 3.257", "H -1.355 1.273 2.363", "H -1.549 1.481 -1.260", "H 1.208 -2.254 2.195", "H -0.828 -1.211 0.823", "H 1.847 -1.286 -2.713"], "saddle 2": ["O 0.757 2.088 0.083", "Sn -0.337 0.857 -1.396", "O 1.472 0.305 -2.179", "O -2.020 1.280 -0.185", "O 0.000 -0.697 0.020", "Sn 0.174 -0.865 2.103", "O 2.129 -1.232 1.799", "O -0.875 -2.793 -1.469", "O -0.138 1.116 2.309", "F 0.394 -0.982 4.121", "F -2.591 -0.341 1.422", "O 3.078 0.714 0.014", "O -0.638 2.501 -2.547", "O -1.372 -0.414 -2.627", "O -0.955 -2.509 2.133", "H 1.694 1.739 0.120", "H -0.168 -3.258 -1.941", "H -2.791 1.563 -0.702", "H 0.397 1.878 1.003", "H 2.686 0.432 -0.848", "H -2.325 -0.231 -2.592", "H 2.816 0.007 0.651", "H -2.345 0.429 0.639", "H 2.610 -1.322 2.637", "H -1.119 -2.025 -2.052", "H 0.199 1.421 3.167", "H 1.697 0.867 -2.938", "H -0.385 3.306 -2.068", "H -0.246 -1.568 -0.389", "H -1.798 -2.263 1.712"], "intermediate 2": ["O -1.832 2.950 0.312", "Sn -0.554 1.654 -0.585", "O 0.435 -1.405 -3.142", "O -1.920 0.603 -1.683", "O -0.871 0.204 0.929", "Sn 0.408 -1.112 2.048", "O 1.145 0.672 2.787", "O 1.819 -1.142 0.535", "O -1.508 -2.112 -1.394", "F 1.591 -2.216 3.261", "F -1.028 -1.128 3.475", "O 1.024 2.302 0.824", "O 0.086 3.001 -1.953", "O 1.071 0.428 -1.317", "O -0.480 -2.696 1.116", "H -2.238 2.545 1.094", "H -0.234 -1.832 -2.543", "H -1.829 0.788 -2.631", "H 2.031 0.564 3.168", "H 2.682 -0.849 0.867", "H -1.724 -1.147 -1.414", "H 1.899 2.390 0.410", "H 1.161 -2.044 -3.217", "H 1.142 1.683 1.643", "H 1.426 -0.200 -0.579", "H -1.139 -2.286 -0.493", "H 0.831 -0.185 -2.073", "H -0.440 3.815 -1.890", "H -1.737 -0.214 0.797", "H -1.217 -3.033 1.648"], "saddle 3": ["O 1.123 2.441 2.087", "Sn 0.264 1.576 0.457", "O 1.931 0.144 0.277", "O 1.263 2.685 -0.956", "O -0.718 0.104 1.475", "Sn -0.576 -2.867 0.463", "O -2.295 -1.887 0.643", "O 1.339 -2.345 0.808", "O -0.809 -4.628 -0.445", "F -0.669 -3.642 2.337", "F -0.236 -2.028 -1.387", "O -1.422 2.748 0.461", "O -0.522 0.551 -1.346", "O -3.075 1.342 -1.126", "O 2.929 0.916 -2.106", "H -3.592 0.719 -0.592", "H 1.706 -0.822 0.466", "H 1.764 3.391 -0.518", "H -0.530 0.154 2.425", "H 2.380 0.205 -0.608", "H -0.957 -5.331 0.207", "H 1.589 -2.557 1.723", "H -1.241 3.607 0.049", "H 2.340 1.674 -1.843", "H -1.999 -1.002 0.967", "H -1.507 0.701 -1.401", "H -2.632 1.946 -0.469", "H -0.383 -0.435 -1.375", "H 2.033 2.124 2.202", "H 2.500 0.515 -2.877"], "the products' complex": ["O -1.868 -0.150 0.071", "Sn -1.211 1.650 -0.673", "O -1.918 1.087 -2.521", "O -0.453 -1.122 -3.010", "O -0.196 1.899 1.279", "Sn 1.430 -1.691 1.871", "O 2.209 -0.283 0.592", "O 2.418 -3.185 0.919", "O -0.250 -2.054 0.484", "F 2.886 -1.405 3.248", "F 0.506 -2.996 3.117", "O 0.647 0.611 -1.228", "O -0.322 3.395 -1.221", "O -2.865 2.586 0.054", "O 0.294 -0.178 2.655", "H -2.430 -0.029 0.851", "H -1.762 1.787 -3.174", "H -1.094 -0.361 -3.002", "H 3.023 -0.599 0.171", "H 1.254 0.245 -0.487", "H -0.895 -1.259 0.320", "H -2.770 3.549 -0.014", "H 0.031 -2.372 -0.390", "H 0.453 -0.130 -1.858", "H 0.490 3.217 -1.719", "H 0.633 2.404 1.231", "H 2.335 -4.015 1.414", "H -0.077 -1.132 -3.903", "H 0.000 1.042 1.823", "H -0.500 -0.512 3.101"], "saddle 4": ["O 1.813 1.489 1.285", "Sn 0.140 0.470 1.972", "O -1.654 -0.530 2.268", "O -0.848 2.251 1.997", "O -0.626 0.713 -0.421", "Sn 0.606 0.326 -2.219", "O 0.830 -1.527 -1.470", "O 0.295 2.254 -2.715", "O 2.361 1.001 -1.100", "F -1.032 -0.180 -3.268", "F 1.822 -0.060 -3.776", "O -2.545 -0.745 -0.180", "O 0.705 0.307 3.919", "O 1.056 -1.196 1.207", "O -1.444 -2.930 -1.269", "H 1.706 2.447 1.397", "H -1.498 -1.386 2.699", "H -1.723 2.139 2.401", "H 0.960 -1.441 -0.486", "H 1.068 2.790 -2.480", "H 3.085 0.353 -1.104", "H -1.783 -3.159 -2.147", "H -2.247 -1.611 -0.581", "H -2.372 -0.819 0.809", "H -1.574 0.049 -0.403", "H 1.629 0.577 4.031", "H 0.636 -1.991 1.570", "H -0.934 1.637 -0.417", "H -0.583 -2.450 -1.433", "H 2.155 1.221 -0.087"], "intermediate 3": ["O 1.279 -0.411 -1.977", "Sn 1.595 1.008 -0.333", "O 2.259 -0.523 0.769", "O 3.401 1.605 -1.022", "O -0.663 0.107 0.241", "Sn -1.208 -2.130 0.337", "O -2.542 -1.750 -1.130", "O 0.281 -2.198 1.721", "O 0.162 -2.517 -1.152", "F -2.540 -1.555 1.756", "F -1.720 -4.067 0.575", "O -2.016 1.565 -1.456", "O 1.362 2.230 1.307", "O 0.554 2.233 -1.596", "O -0.779 1.284 2.563", "H 0.750 -0.044 -2.705", "H 1.540 -1.090 1.141", "H 4.117 1.176 -0.527", "H -3.352 -1.370 -0.755", "H -0.051 -1.953 2.598", "H 0.882 -3.079 -0.826", "H 0.068 1.725 2.269", "H -1.110 1.921 -1.674", "H -2.288 1.046 -2.228", "H -1.302 0.592 -0.378", "H 1.183 3.146 1.039", "H 0.671 3.161 -1.335", "H -0.822 0.497 1.167", "H -0.526 0.689 3.286", "H 0.815 -1.294 -1.675"], "saddle 5": ["O 0.657 2.699 0.855", "Sn 0.058 1.830 -0.895", "O 1.756 0.710 -0.909", "O 0.827 3.133 -2.258", "O -0.815 0.193 0.301", "Sn -0.133 -2.592 -0.103", "O -2.098 -2.162 -0.215", "O 1.628 -1.739 0.203", "O 0.164 -4.515 -0.554", "F -0.347 -2.863 1.923", "F -0.100 -2.056 -2.090", "O 1.932 1.059 2.565", "O -0.586 0.451 -2.573", "O -0.448 -0.250 2.823", "O -1.854 2.521 -0.914", "H -0.090 3.116 1.312", "H 2.124 0.654 -1.804", "H 0.214 3.864 -2.435", "H -0.727 0.130 1.313", "H 1.669 -0.843 -0.229", "H 0.114 -5.073 0.238", "H -2.533 -2.401 0.619", "H 2.512 0.504 2.023", "H 1.503 1.684 1.917", "H -1.664 -0.218 0.043", "H -1.536 0.524 -2.766", "H -0.346 -1.218 2.700", "H -0.407 -0.519 -2.412", "H 0.470 0.119 2.861", "H -1.942 3.257 -1.539"]}, "run_times": ["search by a learned potential (OrbMol-v2) plus a model of solvation (30 atoms): 622 s on 32 vCPUs (Intel Xeon).", "convergence of saddles, with the descents to their ends, by B3LYP-D4 in C-PCM water, in PySCF, 18 runs (30 atoms): 482 to 1,205 s each on 16 vCPUs (AMD EPYC, Intel Xeon).", "relaxation of the lowest candidates by B3LYP-D4 in C-PCM water, in PySCF, 10 runs (30 atoms): 225 to 986 s each on 16 vCPUs (AMD EPYC, Intel Xeon).", "search by a learned potential (OrbMol-v2) plus a model of solvation, 5 runs (15 to 30 atoms): 139 to 3,074 s each on 16 vCPUs (AMD EPYC).", "vibrations by B3LYP-D4 in C-PCM water, in PySCF, 11 runs (30 atoms): 818 to 1,695 s each on 32 vCPUs (AMD EPYC, Intel Xeon).", "def2-TZVPD single points in PySCF, in four functionals in SMD water, and in ωB97M-V also in C-PCM and a vacuum, 23 runs (30 atoms): 997 to 1,491 s each on 8 vCPUs (AMD EPYC, Intel Xeon).", "relaxation of the lowest candidates by B3LYP-D4 in C-PCM water, in PySCF (15 atoms): 288 s on 8 vCPUs (AMD EPYC).", "vibrations by B3LYP-D4 in C-PCM water, in PySCF (15 atoms): 254 s on 16 vCPUs (AMD EPYC).", "relaxation of the lowest candidates by B3LYP-D4 in C-PCM water, in PySCF, 5 runs (2 to 15 atoms): 12 to 178 s each on 4 vCPUs (AMD EPYC, Intel Xeon).", "vibrations by B3LYP-D4 in C-PCM water, in PySCF, 5 runs (2 to 15 atoms): 7 to 337 s each on 4 vCPUs (AMD EPYC, Intel Xeon).", "def2-TZVPD single points in PySCF, in four functionals in SMD water, and in ωB97M-V also in C-PCM and a vacuum, 6 runs (2 to 15 atoms): 11 to 378 s each on 4 vCPUs (AMD EPYC).", "search by a learned potential (OrbMol-v2) plus a model of solvation, 3 runs (2 to 9 atoms): 11 to 213 s each on 4 vCPUs (AMD EPYC)."]}